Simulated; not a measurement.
{"formula": "LiAgTe", "space_group": "F-43m", "property": "Bader charges", "method": {"name": "r²SCAN, with Bader's analysis of the density", "program": "our DFT code", "known_error": "In our tests on over 100 crystals, our DFT code's and VASP's mean charges of an element differed by 0.01 e in the median, and by about 0.3 e at most, in perchlorates, where our DFT code's match a calculation with all the electrons."}, "notes": ["A Bader charge is not an oxidation state: in a salt it's usually smaller, and in an alloy it also counts how the atoms share the space.", "Our own script averages the atoms' charges, and gives any maximum of the density on a bond between two like atoms of a non-metal or metalloid to those atoms.", "The values leave out spin–orbit coupling.", "The remaining notes are on the crystal's structure and ground state.", "r²SCAN puts Cu's and Ag's filled d levels too high, so such a compound's gap is typically 0.6 to 1.1 eV too narrow, and can close.", "With spin–orbit coupling a gap in r²SCAN is usually too narrow, so it needn't be nearer the real one than the gap without."], "caution": "The crystal's structure or ground state is in some doubt; see the notes after the results.", "values": {"mean_charges_e": {"Li": 0.9, "Ag": -0.18, "Te": -0.72}, "mean_basin_volumes_Å3": {"Li": 4.2, "Ag": 24.5, "Te": 40.3}}, "structure": {"cell": {"a": 6.508}, "sites": [["Li", "4a", 0, 0, 0], ["Ag", "4c", 0.25, 0.25, 0.25], ["Te", "4b", 0.5, 0.5, 0.5]], "relaxed_in": "r²SCAN", "starting_structure": "a calculated one from the Alexandria database"}, "ground_state": {"method": "r²SCAN", "program": "our DFT code", "energy_above_hull_meV_per_atom": 45, "magnetic_order": "none"}, "notes_on_the_results": {"notes": ["The remaining notes are on the crystal's structure and ground state.", "Another structure of this formula, one from OQMD in space group F-43m too but with its atoms arranged differently, lies 34 meV per atom below the crystal."]}, "run_times": {"this_property": ["Our DFT code, r²SCAN single point with Bader charges (3 atoms, 8×8×8 k-mesh): 4 s on 4 vCPUs (Intel Xeon)."]}}